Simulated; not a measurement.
{"formula": "Sr2Ta2O7", "space_group": "Cmc2_1", "property": "surface energy and band edges", "of": {"face": "(0 1 0)", "termination": "Sr, with O at 0.14 Å beneath it as cut"}, "method": {"name": "r²SCAN on a slab, with HSE06 for the band edges that are marked so", "program": "dft", "known_error": "In our tests on ten faces, ionisation energies were on average 0.4 eV off in HSE06 and 0.8 in r²SCAN, and up to 1.1 and 1.7 too low (MgO), and seven faces' affinities 0.3 and 0.4 eV off on average, and up to 0.9 and 1.2; the surface energy is untested."}, "notes": ["The cut breaks 17.7 Sr–O (2.55 to 2.62 Å) bonds per nm², for the two new faces together.", "The slab is bare and stoichiometric. A learned potential (PET-OMat) chose its cut and starting positions, from which r²SCAN relaxed it, with its middle held. A reconstruction may have been missed.", "The values leave out spin–orbit coupling.", "The remaining notes are on the crystal's structure and ground state.", "In a wide-gap oxide of Ti, V, Nb, Ta, Mo or W, the gap in r²SCAN is typically 0 to 15% below the measured edge of absorption, by our tests."], "structure": {"cell": {"a": 3.959, "b": 27.291, "c": 5.7}, "sites": [["Sr", "4a", 0, 0.0533, 0], ["Sr", "4a", 0, 0.2133, 0.4835], ["Ta", "4a", 0, 0.3402, 0.4918], ["Ta", "4a", 0, 0.4449, 0.9975], ["O", "4a", 0, 0.0471, 0.501], ["O", "4a", 0, 0.1494, 0.9979], ["O", "4a", 0, 0.292, 0.7231], ["O", "4a", 0, 0.2954, 0.2468], ["O", "4a", 0, 0.3985, 0.7515], ["O", "4a", 0, 0.403, 0.267], ["O", "4a", 0, 0.4978, 0.7411]], "relaxed_in": "r²SCAN", "starting_structure": "a calculated one from the Materials Project", "slab": {"atoms": 44, "thickness_A": 27.3, "surface_cell": {"a": 3.96, "b": 5.7, "gamma": 90.0}}}, "values": {"surface_energy_J_per_m2": 0.57, "ionisation_energy_eV": 6.71, "electron_affinity_eV": 3.21, "ionisation_energy_hse06_eV": 7.5, "electron_affinity_hse06_eV": 3.01, "gap_at_face_eV": 3.5, "tensile_surface_stress_averaged_over_directions_N_per_m": 0.1, "outer_atoms_move_out_from_slab_middle_A": {"Sr": -0.65}}, "ground_state": {"method": "r²SCAN", "program": "dft", "energy_above_hull_meV_per_atom": 0, "magnetic_order": "none"}, "run_times": {"this_property": ["The learned potential PET-OMat, first guess at the structure, which DFT may not use (22 atoms): 13 s on 4 vCPUs (AMD EPYC).", "The learned potential PET-OMat, screening and relaxations of candidate slabs, 4 runs: from 8 s (at most 128 atoms) to 5.2 min (at most 128 atoms, 12 faces) on 16 vCPUs (Intel Xeon), summing to 11 min.", "r²SCAN relaxation in a fixed cell, 4 runs (cell with vacuum): from 48 s (22 atoms, 15 k-points, 8 steps) to 60 min (198 atoms, 3 k-points, 13 steps) on 16 vCPUs, summing to 79 min.", "r²SCAN single point, 3 runs (22 atoms): from 15 s (12 k-points, cell with vacuum) to 25 s (24 k-points, cell with vacuum) on 4 vCPUs (AMD EPYC), summing to 58 s.", "r²SCAN single point, 4 runs: from 7 s (22 atoms, 52 k-points) to 13 min (198 atoms, 4 k-points, cell with vacuum) on 16 vCPUs, summing to 17 min.", "r²SCAN single point with band energies, 2 runs (cell with vacuum): 3.2 min (44 atoms, 24 k-points, bands at 33 k-points) and 73 min (198 atoms, 4 k-points, bands at 13 k-points) on 16 vCPUs (Intel Xeon).", "r²SCAN single point with band energies (22 atoms, 36 k-points, bands at 1 k-point): 15 s on 4 vCPUs (AMD EPYC).", "HSE06 single point with band energies (22 atoms, 36 k-points, bands at 4 k-points): 99 s on 16 vCPUs (AMD EPYC).", "HSE06 single point (22 atoms, 12 k-points, cell with vacuum): 68 s on 16 vCPUs (AMD EPYC).", "Together these used 50 vCPU-hours.", "These runs were for 2 cuts of its faces together."]}}